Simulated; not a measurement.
{"formula": "Cs3Rb2CeF9", "space_group": "P-3m1", "property": "band gap", "method": {"name": "HSE06, without phonons or spin–orbit coupling, but for the values that name the coupling", "program": "dft", "known_error": "In our three tests on gaps that end in an empty f level, HSE06 without spin–orbit coupling lay 0 to 1.1 eV above the measured optical gap."}, "structure": {"cell": {"a": 7.083, "c": 8.752}, "sites": [["Cs", "1a", 0, 0, 0], ["Cs", "2d", "1/3", "2/3", 0.2299], ["Rb", "2d", "1/3", "2/3", 0.8042], ["Ce", "1b", 0, 0, 0.5], ["F", "3e", 0.5, 0, 0], ["F", "6i", 0.1395, 0.8605, 0.6505]], "relaxed_in": "r²SCAN", "starting_structure": "a calculated one from the Alexandria database"}, "values": {"band_gap_eV": 3.81, "gap_type": "direct", "valence_top_at": "A", "conduction_bottom_at": "A", "least_direct_gap_eV": 3.81, "band_gap_with_spin_orbit_eV": 3.73}, "ground_state": {"method": "r²SCAN", "program": "dft", "energy_above_hull_meV_per_atom": 59, "band_gap_eV": 1.91, "magnetic_order": "none"}, "notes_on_the_results": {"notes": ["The gap with spin–orbit coupling is HSE06's, less the 0.08 eV that the coupling takes from the gap in r²SCAN on this structure."]}, "run_times": {"this_property": ["HSE06 single point with band energies (15 atoms, 36 k-points, bands at 3 k-points): 85 s on 16 vCPUs (Intel Xeon).", "r²SCAN+SOC single point with band energies (15 atoms, 36 k-points, with a search for the band edges over many further k-points): 16 s on 16 vCPUs (Intel Xeon).", "Together these used 27 vCPU-minutes.", "Of these, the runs added for a study of the band edges with spin–orbit coupling (methods run: r²SCAN+SOC) used 4.3 vCPU-minutes.", "A calculation may also rest on runs that weren't added for it."]}}